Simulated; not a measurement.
{"property": "XPS core-level shifts at a defect", "host": "wurtzite ZnO", "formula": "ZnO", "space_group": "P6_3mc", "defect": "In on a site of Zn next to Sn on a site of Zn", "symbol": "In_Zn–Sn_Zn(+1)", "charge": 1, "series": ["Core-level shifts of In in wurtzite ZnO", "Core-level shifts of Sn in wurtzite ZnO", "Core-level shifts of the host's atoms around a guest on a site of Zn next to Sn on a site of Zn in wurtzite ZnO"], "method": "Every value is calculated by DFT, and not measured, in the plane-wave PAW program VASP 6.6.1. The cell has 140 sites, on a lattice from r²SCAN in our DFT code, with one mean-value k-point, a cutoff of 410 eV, a finer grid for the density than usual and the PAW files In_d, O, Sn_d and Zn. The start is the lowest state of this charge in an earlier search of many sites, shapes and spins, in r²SCAN and HSE06. Its relaxation is in the meta-GGA r²SCAN, as a closed shell. That state's bonds, charges and core levels are used to choose at most three atoms, within 5.5 Å of the defect. On that structure, r²SCAN, the screened hybrid HSE06 and the GGA PBEsol give each one's binding energy as the difference of two total energies (ΔSCF), without and with a whole core hole. Its electron leaves the cell, the valence electrons relax, and the atoms and the other core electrons are held. The hole has no spin, and there is no spin–orbit coupling. Such an energy holds a constant of the PAW file, so only its shift is given, from a reference in the same supercell. Our own code aligns each cell with the perfect one by its far atoms' core levels, and takes out the potential of a charged defect's images, as Kumagai and Oba's point charges (Phys. Rev. B 89, 195205) in the crystal's calculated static permittivity. Bader charges are from critic2, with the smooth valence density summed in the whole density's basins, so they can differ from all-electron ones. The warm-ups start from neutral atoms' density, which in a charged cell draws a harmless warning from VASP's mixer (BRMIX).", "definitions": "A positive shift is to a higher binding energy. It's that between two peaks of one sample, with one Fermi level, in the limit of few defects. A defect that moves the Fermi level also moves all the peaks together, which isn't counted. A charged defect's own potential is counted, with no screening by free carriers or by a nearby defect of the other sign. The initial-state part is from the Kohn–Sham core level in the ground state, and the screening part is the rest, which is negative where the electrons screen the hole better than at the reference. The final state is the one that an SCF with a closed shell reached, and there are no satellites, widths or intensities. Few atoms lie beside a dilute defect, so a shift doesn't show that its peak could be seen. A small v is a vacancy.", "lab_check": "This method missed its lab check, whose mark was a mean miss of 25%. On 36 shifts of a host's atom with one or two known bonds changed, r²SCAN's mean miss was 0.63 eV, or 56% of the measured shifts' mean size (59% in HSE06 and 52% in PBEsol). Of the 34 that were measured at 0.3 eV or more, it gave 33 the right sign and 1 almost no shift, but it gave the smaller shift of Si–H in silicon the wrong sign. All are lines of O, C, Si, Ge or As, so no metal's line was checked, and none was measured at a lone defect in a bulk crystal. They are of the same bond at a surface, at an interface or in a film, where its strain, screening and charge differ. Our shift was too large in 13 of the 14 where our defect was charged (mostly O–H), and too small in 15 of the 22 where it was neutral. On 6 shifts between two forms of a guest, mostly in heavily doped or implanted samples, r²SCAN's mean miss was 2.55 eV (89%), with every sign right. Most of that miss is from two shifts in SiO₂ between forms of opposite charge, which it made about 2.5 times too large.", "known_error": "In our tests in r²SCAN, a cell about twice as large moved 35 shifts at 16 charged defects by a mean 0.02 eV (1.5% of their mean size) and at most 0.08, and 12 shifts at 6 neutral ones by a mean 0.04 eV (6%) and at most 0.15, at a deep defect in silicon. A cutoff of 600 eV with harder PAW files for the light elements moved 20 shifts by a mean 0.01 eV (0.7%). Like atoms' core levels in the perfect cells differ by up to 0.04 eV, and mostly by under 0.01, so a shift of under 0.1 eV means little. Searching 61 defects again, with three times the random moves, found a lower state at 7 of their 183 stable charges (4%).", "lines": [{"line": "In 3d", "atom": "In1", "which": "the defect's own In", "neighbours_in_r²SCAN": "4 O at 2.07 to 2.12 Å", "Bader_charge_in_r²SCAN_e": 1.69, "against": "the line of In_Zn(+1) in the same crystal", "note": "With the hole the far atoms feel only part of the charge that they do of a hole in the perfect crystal (65% in r²SCAN and 63% in PBEsol). So some charge may have fallen towards that hole, or another final state may lie close by, and this shift is less sure.", "shift_eV": {"r²SCAN": -0.41, "HSE06": -0.55, "PBEsol": -0.28}, "agreement_between_methods": "The three methods agree on the sign. They span 0.27 eV, or 65% of their mean size.", "parts_in_r²SCAN_eV": {"initial_state": -0.03, "screening": -0.38}, "alignment_and_images_included_in_r²SCAN_eV": 0.15, "reference_sites_in_r²SCAN": [{"neighbours": "4 O at 2.06 to 2.07 Å", "Bader_charge_e": 1.8}]}, {"line": "Sn 3d", "atom": "Sn2", "which": "the defect's own Sn", "neighbours_in_r²SCAN": "4 O at 2.06 to 2.20 Å", "Bader_charge_in_r²SCAN_e": 1.68, "against": "the line of Sn_Zn(+2) in the same crystal", "note": "With the hole the far atoms feel only part of the charge that they do of a hole in the perfect crystal (66% in PBEsol). So some charge may have fallen towards that hole, or another final state may lie close by, and this shift is less sure.", "shift_eV": {"r²SCAN": -1.84, "HSE06": -2.14, "PBEsol": -1.55}, "agreement_between_methods": "The three methods agree on the sign. They span 0.59 eV, or 32% of their mean size.", "parts_in_r²SCAN_eV": {"initial_state": -1.2, "screening": -0.64}, "alignment_and_images_included_in_r²SCAN_eV": -0.23, "reference_sites_in_r²SCAN": [{"neighbours": "4 O at 1.97 to 1.99 Å", "Bader_charge_e": 2.32}]}, {"line": "O 1s", "atom": "O9", "which": "the O whose bonds the defect changes most, or one of several such, which is on or near a site of its own, 2.1 Å from the nearest part of the defect", "neighbours_in_r²SCAN": "2 Zn at 1.97 to 1.99 Å, 1 In at 2.12 Å and 1 Sn at 2.20 Å", "Bader_charge_in_r²SCAN_e": -1.27, "against": "the line of O in the perfect crystal", "shift_eV": {"r²SCAN": 0.1, "HSE06": 0.04, "PBEsol": 0.22}, "agreement_between_methods": "The three methods don't settle the sign, as at least one is within 0.1 eV of zero. They span 0.18 eV, or 150% of their mean size.", "parts_in_r²SCAN_eV": {"initial_state": 0.67, "screening": -0.57}, "alignment_and_images_included_in_r²SCAN_eV": 0.64, "reference_sites_in_r²SCAN": [{"neighbours": "4 Zn at 1.97 to 1.98 Å", "Bader_charge_e": -1.27}]}], "structure_in_r²SCAN": {"shape": "One In lies on a 4-fold site of Zn, with 4 O at 2.07 to 2.12 Å. One Sn lies on a 4-fold site of Zn, with 4 O at 2.06 to 2.20 Å. Those two atoms are 3.00 Å apart.", "largest_force_eV_per_Å": 0.03, "triplet_above_the_closed_shell_at_this_structure_and_k_point_eV": 0.98, "nearest_and_most_shifted_atoms": {"columns": "atom, x, y and z (Å from the defect's middle), Bader charge (e), and initial-state shift (eV; In 3d, O 1s, Sn 3d and Zn 2p) from its own site in the perfect crystal, or for one of the defect's own atoms from its reference", "rows": ["In1 -1.497 0.042 -0.033 +1.69 -0.03", "Sn2 1.497 -0.042 0.033 +1.68 -1.20", "O3 3.211 0.908 -0.593 -1.28 +1.08", "O4 -3.227 0.991 -0.649 -1.27 +0.74", "O5 -1.564 -1.937 -0.692 -1.27 +0.73", "O6 -1.553 0.045 2.064 -1.27 +0.76", "O7 1.780 -1.987 -0.723 -1.28 +0.73", "O8 1.759 0.040 2.128 -1.28 +0.76", "O9 -0.001 1.288 -0.864 -1.27 +0.67", "Zn10 0.092 -2.838 -0.019 +1.26 +0.69", "Zn11 0.083 1.004 2.688 +1.26 +0.72", "O12 -1.575 0.019 -3.237 -1.28 +0.45", "Zn13 1.706 -1.896 2.667 +1.26 +0.54", "Zn14 -3.196 0.985 -2.659 +1.27 +0.44", "Zn15 -1.552 -1.878 -2.696 +1.27 +0.44", "O16 1.675 0.020 -3.251 -1.28 +0.47"]}, "references": {"In_Zn(+1)": "One In lies on a 4-fold site of Zn, with 4 O at 2.06 to 2.07 Å.", "Sn_Zn(+2)": "One Sn lies on a 4-fold site of Zn, with 4 O at 1.97 to 1.99 Å."}, "primitive_cell_Å": ["3.2354 0.0000 0.0000", "-1.6177 2.8020 0.0000", "0.0000 0.0000 5.2115"], "supercell_matrix": [[2, 4, -1], [1, -3, -1], [-4, -3, -1]], "nearest_image_Å": 12.4}, "run_times": ["r²SCAN relaxation in VASP, with core levels and a triplet's single point, 3 runs (140 atoms): 555 to 2,662 s each on 16 vCPUs (AMD EPYC).", "r²SCAN relaxation of the perfect cell in VASP, with core levels (140 atoms): 606 s on 16 vCPUs (AMD EPYC).", "r²SCAN single point in VASP, and its Bader charges in critic2, 4 runs (140 atoms): 429 to 525 s each on 16 vCPUs (AMD EPYC, Intel Xeon).", "r²SCAN single points without a core hole and with each, in VASP, from a semilocal warm-up, 4 runs (140 atoms): 648 to 2,375 s each on 16 vCPUs (AMD EPYC, Intel Xeon).", "HSE06 single point without a core hole, in VASP, from a semilocal warm-up, 4 runs (140 atoms): 999 to 1,780 s each on 16 vCPUs (AMD EPYC, Intel Xeon).", "HSE06 single point with a core hole, in VASP, from a semilocal warm-up, 6 runs (140 atoms): 1,555 to 1,996 s each on 16 vCPUs (AMD EPYC).", "PBEsol single points without a core hole and with each, in VASP, from a semilocal warm-up, 4 runs (140 atoms): 402 to 1,134 s each on 16 vCPUs (AMD EPYC).", "PBEsol single point without a core hole, in VASP, from a semilocal warm-up (140 atoms): 241 s on 16 vCPUs (AMD EPYC)."]}